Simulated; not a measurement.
{"formula": "Ba4TiSb4", "space_group": "P4_2/nmc", "property": "point defect", "of": {"defect": "Sb vacancy"}, "method": {"name": "r²SCAN+rVV10 supercell at one k-point, searched from several starting structures in PBEsol, corrected for its size, and set against HSE06's band edges", "program": "VASP 6.6.1, with our DFT code for the band edges and the permittivity, and pydefect 0.10.1 for the correction", "known_error": "Seven anion vacancies' levels were 0.6 eV from measured ones on average; formation energies were 0.5 eV off for Schottky and Frenkel pairs, nearly all in halides, and a like calculation of neutral oxygen vacancies was 0.8 eV off."}, "notes": ["Charges from +3 to −1 were calculated, in a supercell of 54 atoms whose images lie 10.0 Å apart. There, at one mean-value k-point, away from Γ, VASP relaxed eight defect structures with PBEsol, and then, with r²SCAN+rVV10, the best at each charge that the defect held. A relaxation stops, often at its first step in the second functional, once it is predicted to gain under 4 meV more in the first or 8 meV in the second, and that gain is counted. One that runs out of steps may have up to 50 meV left. The size correction (after Kumagai and Oba) uses a static permittivity of 16.5 to 17.0 by axis.", "The remaining notes are on the crystal's structure and ground state.", "Without spin–orbit coupling, a narrow gap in r²SCAN+rVV10 of a compound of Sb, Te, Hg or Tl can be too wide as well as too narrow.", "With spin–orbit coupling a gap in r²SCAN+rVV10 is usually too narrow, so it needn't be nearer the real one than the gap without."], "caution": "Some of these results are doubtful; see the notes after them.", "values": {"host_band_gap_eV": 1.09, "stable_charges": [2, 1, 0], "transition_levels": [{"charges": "+2/+1", "above_valence_band_eV": 0.51, "below_conduction_band_eV": 0.58}, {"charges": "+1/0", "above_valence_band_eV": 0.97, "below_conduction_band_eV": 0.11}], "formation_energy_with_fermi_level_at_valence_band_top_eV": {"+2": 1.58, "+1": 2.09, "0": 3.06, "-1": 4.5}, "formation_energy_with_fermi_level_in_mid_gap_eV": 2.63, "growth_for_these_energies": {"favours_the_defect": "most", "chemical_potentials_from_elements_at_0_K_eV": {"Sb": -0.5}, "in_equilibrium_with": ["the phases into which the crystal would decompose, in its place", "solid Ti₁₀Sb₇ (structure by analogy)", "solid TiSb from the Materials Project"]}, "unpaired_electrons": {"+2": 1, "+1": null, "0": 1}, "capture_of_a_carrier": {"charge_before": 2, "captures": "electron", "zero_phonon_line_eV": 0.58, "relaxation_energy_eV": 0.18, "mean_phonon_energy_meV": 14, "huang_rhys_factor": 12.7, "classical_barrier_to_nonradiative_capture_eV": 0.23, "emission_peak_if_radiative_eV": 0.41, "emission_width_at_300_K_eV": 0.23}}, "structure": {"origin_choice": 2, "cell": {"a": 9.975, "c": 7.267}, "sites": [["Ba", "8g", 0.25, 0.0228, 0.5653], ["Ti", "2a", 0.75, 0.25, 0.75], ["Sb", "8g", 0.25, 0.5249, 0.0484]], "relaxed_in": "r²SCAN+rVV10", "starting_structure": "a calculated one from the Alexandria database"}, "ground_state": {"method": "r²SCAN+rVV10", "program": "our DFT code", "energy_above_hull_meV_per_atom": 17, "magnetic_order": "none"}, "notes_on_the_results": {"notes": ["Aligned by the mean electrostatic potential, HSE06's valence-band top lies 0.16 eV below r²SCAN+rVV10's, and its conduction-band bottom 0.13 eV above r²SCAN+rVV10's, whose gap is 0.79 eV with the supercell's settings. These values leave out spin–orbit coupling, which narrows the ground state's gap by 0.15 eV. Unless it is said below, a deep level stays put while those edges move, so its depth changes by that edge's shift.", "No negative state was found to be stable in the gap (though the crossing (0/−1) lies only 0.36 eV inside the conduction band).", "At a charge of +2, with one unpaired electron and 80% of the atoms' spin on one Ti, its nearest Ti (at first 2.68 Å away) moves about 0.25 Å outwards. At a charge of +1, its nearest Ti (at first 2.68 Å away) moves about 0.15 Å outwards. At a charge of 0, with one unpaired electron and 39% of the atoms' spin on one Ti, its nearest Ti (at first 2.68 Å away) moves about 0.15 Å outwards.", "These energies put the crystal 17 meV per atom above its competing phases of other formulas, which is within the functional's error, so it is taken as level with them, which narrows the chemical potentials' range or fixes them.", "At a charge of +2 the defect can capture an electron from the conduction-band bottom, which frees 0.58 eV. The atoms then move, by 3.6 amu^½ Å in mass-weighted distance, and give 0.18 eV to phonons, so the emission peaks at 0.41 eV. Of that relaxation, 0.07 eV is the correction for the cell's size, mostly for the ions' polarisation beyond it. The motion and its forces are only those within the cell. By the forces that set off that motion, the phonons' mean energy is 14 meV, and so the Huang–Rhys factor is 13. That makes the band 0.12 eV wide at half its height in the cold, and 0.23 eV at 300 K. The two states' parabolas cross 0.23 eV up, which is the classical barrier to capture without light. Any error in HSE06's gap passes into these energies. Stiff modes rule the phonons' mean energy, so the Huang–Rhys factor is a lower bound. In our tests in GaN, this method's emission peaks were 0.15 to 0.9 eV too low.", "The spin isn't settled, since with two unpaired electrons the charge of +1 lies only about 0.03 eV higher than with none.", "These numbers aren't settled, and are only for information. With the Fermi level at the valence-band top, the formation energy came out at 2.06 eV at a charge of +3.", "At a charge of −1, where it isn't stable, the last carriers may be the band's own, which only so small a cell holds near the defect. Each charge's spin was chosen at a k-point that splits degenerate levels, and in PBEsol unless another came close there, so a higher one may be the true one.", "The remaining notes are on the crystal's structure and ground state.", "Another structure of this formula, one built by analogy with a form of Ba₄TiAs₄, in space group P-43n, lies 17 meV per atom below the crystal."]}, "run_times": {"this_property": ["Our DFT code, r²SCAN single point, 2 runs (18 atoms): 16 s (16 k-points) and 27 s (54 k-points) on 4 vCPUs (AMD EPYC).", "Our DFT code, r²SCAN single point with band energies, 3 runs (18 atoms, 54 k-points): from 12 s (bands at 9 k-points) to 19 s (bands at 38 k-points) on 16 vCPUs (AMD EPYC), summing to 43 s.", "Our DFT code, HSE06 single point with band energies (18 atoms, 36 k-points, bands at 5 k-points): 5.9 min on 32 vCPUs (Intel Xeon).", "Our DFT code, r²SCAN single point with band energies (18 atoms, 36 k-points, bands at 4 k-points): 32 s on 4 vCPUs (Intel Xeon).", "Our DFT code, r²SCAN DFPT Γ-point phonons, permittivity and Born charges with their ground state (18 atoms, 54 k-points, further k-points of its own for the field's response): 1.8 min on 16 vCPUs (AMD EPYC).", "pydefect, finite-size charge corrections, 16 runs: 2 to 3 s each on 4 vCPUs, summing to 35 s.", "Its runs, timed or not, include those on the perfect crystal, and any on an element, but not those behind its hull of competing phases."]}}